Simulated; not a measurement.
{"film": "amorphous In–Zn oxide (In:Zn = 1:1)", "defect": "an oxygen vacancy", "method": "Plane-wave PAW DFT in VASP 6.6.1, with the potentials In_d, Ga_d_GW, Zn, O and H, at 450 eV, in a periodic amorphous cell of about 72 metal atoms, made self-consistent at the one k-point (¼, ¼, ¼). Each run begins with a rough one in PBEsol, which in a charged cell gives a BRMIX warning, as it starts from neutral atoms. Every run is a single point at a structure that r²SCAN relaxed in our DFT code, in a cell that a learned potential had quenched. A defect's structure is a minimum from a search about one site. It needn't be the lowest there, nor its charge the stable one. The cell has one defect for about 100 O, and a uniform background cancels any charge. Its O are matched to the perfect film's by the least movement, which also names any vacant site, and a distance from the defect is from the nearest of that site and its H. The O K edge is the absorption of X-rays by one O's 1s electron, in the dipole approximation, as the mean of three polarisations. The cell is made self-consistent, without spin, with a whole 1s electron or half of one taken from that O and from the cell, in the meta-GGA r²SCAN or LAK. With that density held, the empty levels are found at four special k-points. A line's energy is its level, plus the cost in total energy of the whole hole in the same functional, plus one constant for each method, which puts crystalline ZnO's highest peak at 537.6 eV, the median of seven published spectra, which span 1.1 eV. Lines are Gaussians, 1 eV wide at half height, and there are no vibrations or excitations of a second electron. Everything is for 528 to 548 eV. The edge is where the cross-section first reaches 0.25 Mb, the mean energy is weighted by it, and a peak is a maximum that stands out by 3% of the highest. An initial-state shift is the depth of r²SCAN's 1s level with no hole, less the mean in the perfect cell. For that, the levels of the half of the atoms that lie furthest from the defect are aligned with the perfect cell's. The O is the hydroxyl's, or at a vacancy the one within 4 Å whose level the vacancy changes most, up or down. It's compared with the O at the same site of the perfect film. A film's spectrum would be the mean over all its O. The initial-state shifts aren't corrected for the charged defect's periodic images or background. In, Ga and Zn count as bonded to O within 2.65, 2.35 and 2.5 Å, and to H within 2.45, 2.2 and 2.25, and H to O within 1.3.", "film's_making": "The film is modelled by 7 cubic, periodic and stoichiometric cells of 162 atoms, with no surface and no hydrogen of their own. A learned potential cooled each from a melt, at 10 K/ps from 1,900 to 700 K, at no pressure. 5 more of this film's cells were dropped for beginning to crystallise. r²SCAN relaxed the cells to zero pressure, though a cube keeps a shear stress of about 1 GPa, and aged them: it put a vacancy (neutral, and +2) or a proton at each O, or a hydride beside each metal atom, relaxed, undid that and relaxed again, and kept any form that was over 0.04 eV lower with no O–O or metal–metal bond. A wider search can still find lower ones. A sputtered or ALD film isn't made so, and its structure may differ.", "known_errors": "At three sites in r²SCAN with a whole hole, a 3×3×3 mesh in place of the four k-points changed the cross-section by 1% on average, and moved the edge and peaks by at most 0.1 eV, though a faint peak can come or go. No larger cell was tried, and no second code has repeated a spectrum.", "lab_check": "Six measured peaks of crystalline β-Ga₂O₃, In₂O₃ and Mg(OH)₂ were compared with our nearest ones. On the scale that we had fixed beforehand, from the highest peaks of ZnO and MgO, r²SCAN's with a whole hole were 1.0 eV off on average, or 30% of the peaks' spacing, which misses our bar of 15%. That matched different peaks of MgO, so after seeing the spectra we set the scale here on ZnO alone. On it the miss is 0.5 eV (15%) with a whole hole in either functional, which is no fresh test. Half a hole does as well on the oxides, but gives no separate first peak in the hydroxide. The heights weren't checked, and we found no measured spectrum of a film like these or of a defect.", "series": "O K edges: oxygen vacancies in amorphous In–Zn oxide (In:Zn = 1:1)", "cell": {"name": "cell 4, site 139", "atoms_with_no_defect": "In36 Zn36 O90", "side_Å": 12.76, "film's_density_g/cm³": 6.32}, "charge": "+2", "metals_about_the_vacant_site_in_the_perfect_film": "InZn3", "atoms_within_4_Å_of_the_defect_or_described_below,_by_their_numbers_in_this_cell,_xyz_in_Å": "the vacant site: 0.00 0.00 0.00; O 120: 0.33 0.65 1.54; Zn 50: -1.64 0.49 1.06; Zn 46: 1.29 1.72 0.23; Zn 48: 0.10 -0.97 -2.27; In 11: 0.73 -1.35 2.06; O 135: -0.96 -2.32 1.16; O 158: -2.90 -0.23 -0.15; O 89: -1.17 2.05 -2.09; O 118: 1.27 -2.33 -1.97; O 124: -1.72 2.43 1.45; O 139: 1.42 0.34 -3.05; O 131: 3.12 1.26 0.33; Zn 47: -2.57 -2.19 0.17; O 151: 1.73 -2.79 0.91; O 79: -1.71 -0.98 -2.82; O 117: 0.74 3.39 -0.32; Zn 37: -0.15 2.24 2.73; In 25: -2.90 0.82 -1.98; O 98: -2.62 0.02 2.73; In 24: -1.45 3.49 -0.42; Zn 60: 0.22 1.80 -3.42; Zn 40: 3.16 0.65 -2.33", "O": "atom 120", "is": "the most changed O within 4 Å", "neighbours_(and_how_many_O_each_metal_has)": "Zn at 1.94 Å (3 O), Zn at 2.03 Å (4 O), Zn at 2.04 Å (4 O), In at 2.10 Å (5 O)", "from_the_defect_Å": 1.7, "in_the_perfect_film": "Zn at 1.91 Å (4 O), Zn at 2.02 Å (5 O), Zn at 2.06 Å (4 O), In at 2.23 Å (6 O)", "moved_from_there_Å": 1.23, "initial-state_shift_in_r²SCAN_eV": 1.2, "of_which_the_change_from_the_perfect_film_eV": 0.97, "absorption_in_the_perfect_film": {"cross-section_in_Mb_at_every_0.5_eV_from_528_eV": {"r²SCAN, whole hole": "0.00 0.00 0.00 0.00 0.00 0.02 0.05 0.16 0.38 0.63 0.80 0.83 0.91 1.06 1.06 0.93 0.76 0.64 0.61 0.60 0.59 0.60 0.58 0.51 0.48 0.48 0.48 0.48 0.46 0.44 0.45 0.48 0.49 0.44 0.40 0.37 0.36 0.35 0.33 0.33 0.35", "r²SCAN, half a hole": "0.00 0.00 0.00 0.00 0.02 0.05 0.11 0.25 0.43 0.61 0.68 0.73 0.95 1.16 1.18 1.09 0.93 0.84 0.80 0.75 0.76 0.77 0.68 0.60 0.60 0.59 0.59 0.59 0.56 0.55 0.58 0.60 0.56 0.53 0.48 0.45 0.42 0.38 0.36 0.38 0.40", "LAK, whole hole": "0.00 0.00 0.00 0.00 0.00 0.02 0.06 0.18 0.41 0.66 0.81 0.82 0.90 1.03 1.01 0.89 0.72 0.61 0.59 0.58 0.57 0.58 0.56 0.49 0.45 0.46 0.45 0.46 0.45 0.43 0.43 0.46 0.48 0.44 0.40 0.37 0.36 0.34 0.32 0.32 0.34"}, "peaks_in_eV_(and_Mb)": {"r²SCAN, whole hole": "534.7 (1.09), 543.8 (0.50)", "r²SCAN, half a hole": "534.8 (1.19), 543.4 (0.60)", "LAK, whole hole": "534.6 (1.04), 543.9 (0.48)"}, "edge_eV": {"r²SCAN, whole hole": 531.73, "r²SCAN, half a hole": 531.51, "LAK, whole hole": 531.67}, "mean_energy_eV": {"r²SCAN, whole hole": 538.51, "r²SCAN, half a hole": 538.67, "LAK, whole hole": 538.46}}, "absorption_with_the_defect": {"cross-section_in_Mb_at_every_0.5_eV_from_528_eV": {"r²SCAN, whole hole": "0.00 0.00 0.00 0.00 0.00 0.00 0.01 0.04 0.20 0.57 0.95 1.15 1.12 1.03 0.95 0.84 0.84 0.83 0.65 0.51 0.48 0.52 0.56 0.54 0.47 0.42 0.40 0.39 0.39 0.40 0.37 0.33 0.33 0.38 0.42 0.43 0.43 0.45 0.45 0.45 0.47", "r²SCAN, half a hole": "0.00 0.00 0.00 0.00 0.00 0.01 0.03 0.11 0.30 0.56 0.85 1.01 1.11 1.17 1.07 1.05 1.12 1.02 0.79 0.69 0.68 0.71 0.71 0.64 0.56 0.51 0.50 0.49 0.49 0.47 0.42 0.40 0.42 0.44 0.46 0.47 0.50 0.50 0.50 0.51 0.51", "LAK, whole hole": "0.00 0.00 0.00 0.00 0.00 0.00 0.02 0.07 0.31 0.72 0.98 1.10 1.06 0.98 0.87 0.77 0.79 0.78 0.63 0.50 0.47 0.50 0.52 0.50 0.44 0.41 0.39 0.39 0.38 0.38 0.36 0.32 0.32 0.37 0.41 0.42 0.42 0.44 0.44 0.44 0.45"}, "peaks_in_eV_(and_Mb)": {"r²SCAN, whole hole": "533.6 (1.16), 539.1 (0.56)", "r²SCAN, half a hole": "534.4 (1.17), 536.0 (1.13), 538.8 (0.72)", "LAK, whole hole": "533.6 (1.11), 536.2 (0.80), 539.0 (0.52)"}, "edge_eV": {"r²SCAN, whole hole": 532.09, "r²SCAN, half a hole": 531.89, "LAK, whole hole": 531.91}, "mean_energy_eV": {"r²SCAN, whole hole": 538.56, "r²SCAN, half a hole": 538.68, "LAK, whole hole": 538.47}}, "change_from_the_perfect_film_eV": {"edge": {"r²SCAN, whole hole": 0.36, "r²SCAN, half a hole": 0.38, "LAK, whole hole": 0.24}, "mean energy": {"r²SCAN, whole hole": 0.06, "r²SCAN, half a hole": 0.01, "LAK, whole hole": 0.01}}, "run_times": ["r²SCAN ground state, with core levels and field gradients, in VASP, 2 runs (161 to 162 atoms): 439 to 483 s each on 16 vCPUs (Intel Xeon).", "r²SCAN single point with a core hole, and its absorption at that density, in VASP, 2 runs (161 to 162 atoms): 1,634 to 2,691 s each on 16 vCPUs (AMD EPYC).", "r²SCAN single point with half a core hole, and its absorption at that density, in VASP, 2 runs (161 to 162 atoms): 1,299 to 2,415 s each on 16 vCPUs (Intel Xeon).", "LAK single point with a core hole, and its absorption at that density, in VASP, 2 runs (161 to 162 atoms): 2,046 to 2,057 s each on 16 vCPUs (Intel Xeon).", "LAK ground state, with core levels and field gradients, in VASP, 2 runs (161 to 162 atoms): 744 to 811 s each on 16 vCPUs (AMD EPYC)."]}